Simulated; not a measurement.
{"formula": "KPuO3Cl", "space_group": "Cmcm", "property": "Bader charges", "method": {"name": "r²SCAN+U (U = 1 eV on Pu), with Bader's analysis of the density", "program": "our DFT code", "known_error": "In our tests on over 100 crystals, our DFT code's and VASP's mean charges of an element differed by 0.01 e in the median, and by about 0.3 e at most, in perchlorates, where our DFT code's match a calculation with all the electrons."}, "notes": ["Sites are numbered by element in the order of the structure's list, and are given only where an element's atoms differ by 0.05 e or more.", "A Bader charge is not an oxidation state: in a salt it's usually smaller, and in an alloy it also counts how the atoms share the space.", "Our own script averages the atoms' charges, and gives any maximum of the density on a bond between two like atoms of a non-metal or metalloid to those atoms.", "The values leave out spin–orbit coupling.", "The remaining notes are on the crystal's structure and ground state.", "With spin–orbit coupling a gap in r²SCAN+U is usually too narrow, so it needn't be nearer the real one than the gap without.", "r²SCAN+U can choose the wrong magnetic order, or give one to a crystal that really has none.", "With a U, an order of the f orbitals can distort a crystal far more than it really does."], "caution": "The crystal's structure or ground state is in some doubt; see the notes after the results.", "structure": {"cell": {"a": 6.701, "b": 17.35, "c": 4.143}, "sites": [["K", "4c", 0, 0.1458, 0.25], ["Pu", "4c", 0, 0.4139, 0.25], ["Cl", "4c", 0, 0.7136, 0.25], ["O", "4c", 0, 0.5434, 0.25], ["O", "8g", 0.2348, 0.9115, 0.25]], "relaxed_in": "r²SCAN+U (U = 1 eV on Pu)", "starting_structure": "a guess, made by putting other elements into a known structure and scaling its cell"}, "values": {"mean_charges_e": {"K": 0.89, "Pu": 2.7, "Cl": -0.76, "O": -0.94}, "charges_of_unlike_sites_e": {"O1": -1.11, "O2": -0.86}, "mean_basin_volumes_Å3": {"K": 20.3, "Pu": 14.9, "O": 15.8, "Cl": 33.9}}, "ground_state": {"method": "r²SCAN+U", "program": "our DFT code", "energy_above_hull_meV_per_atom": 86, "magnetic_order": "ferromagnetic", "kind_of_order_is_decided_in_this_method": false}, "notes_on_the_results": {"notes": ["The basins leave out 3% of the cell, where the density is under 0.001 electrons per bohr³.", "The remaining notes are on the crystal's structure and ground state.", "The crystal's relaxation began in space group P2_1/m with 12 atoms in the primitive cell, and ended within 0.03 Å of the higher symmetry of space group Cmcm.", "The ground state's moments on plutonium are the spins alone, without the orbital moments that spin–orbit coupling brings. The real moments on plutonium, and their order, may be quite different, or they may vanish.", "The magnetic order is undecided, since the lowest states are too close to rank with confidence."]}, "run_times": {"this_property": ["Our DFT code, r²SCAN+U single point with Bader charges (12 atoms, 192 k-points, spin-polarised): 99 s on 16 vCPUs (Intel Xeon)."]}}